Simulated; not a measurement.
{"title": "HF breaking the Ge–Si back bond of (*Si)₂(*SiH)GeF, with H₂O as the proton's relay, on Si₀.₅Ge₀.₅(100)-(2×1), with one H on each dimer atom, at site 3", "sort": "cleavage of a back bond", "process": "chemical etching, by neutral molecules or atoms in a vacuum, with no ions, light or solvent", "equation": "(*Si)₂(*SiH)GeF + HF(g) + H₂O(g) → (*Si)(*SiH)GeF₂ + *SiH + H₂O(g)", "notation": "A star marks an atom that is bound to the rest of the solid, a dot a dangling bond, and (g) one molecule or atom in the gas.", "surface": "Si₀.₅Ge₀.₅(100)-(2×1), with one H on each dimer atom. On the reacting Ge atom, F took the place of H.", "molecules": ["HF, hydrogen fluoride", "H₂O, water"], "series": [{"series": "A molecule breaks one of a surface atom's bonds (the etchant: HF; the surface: Si₀.₅Ge₀.₅(100)-(2×1), with one H on each dimer atom; the site: 3; the bond: to *Si (a back bond); the atom's end groups: F; the atom's bonds to the solid: 3)", "what_changes": "the proton's relay", "here": "H₂O"}, {"series": "A molecule breaks one of a surface atom's bonds (the etchant: HF; the proton's relay: H₂O; the surface: Si₀.₅Ge₀.₅(100)-(2×1), with one H on each dimer atom; the site: 3; the atom's end groups: F; the atom's bonds to the solid: 3; the kind of bond: one to the solid)", "what_changes": "the bond", "here": "to *Si (a back bond)"}, {"series": "A molecule breaks one of a surface atom's bonds (the etchant: HF; the proton's relay: H₂O; the atom's end groups: F; the atom's bonds to the solid: 3; the kind of bond: one to the solid)", "what_changes": "the surface and its site, and where an atom has unlike bonds the one that breaks", "here": "Si₀.₅Ge₀.₅(100)-(2×1), with one H on each dimer atom; site 3; (*Si)₂(*SiH)GeF; bond to *Si (a back bond)"}, {"series": "A molecule breaks one of a surface atom's bonds (the etchant: HF; the proton's relay: H₂O; the surface: Si₀.₅Ge₀.₅(100)-(2×1), with one H on each dimer atom; the site: 3; the atom's end groups at first: F; the kind of bond: one to the solid; the earlier steps' gas: HF)", "what_changes": "the number of earlier steps on that atom, and where an atom has unlike bonds the one that breaks", "here": "0, (*Si)₂(*SiH)GeF, bond to *Si (a back bond)"}], "method": {"slab": "The slab was cut from the bulk crystal, with 7 atomic layers and an H-capped back. The lowest 2 layers and their H are held. For this record DFT relaxed all but the 32 held atoms of the slab's 80 (Ge₂₈Si₂₈H₂₃F), in a periodic cell of 11.07 by 11.07 Å at 90° (1.22 nm²) that is 27.5 Å high.", "dft": "Plane-wave PAW DFT, with a cutoff of 570 eV (around which the plane waves fade out), a 2×2 mesh of k-points shifted from Γ by 0.5 and 0.5 of a step, Gaussian smearing of 0.01 eV and a dipole correction. Each gas is one molecule in a box, at the same cutoff. Structures were converged on r²SCAN+rVV10's own forces, to 0.03 eV/Å unless a doubt says otherwise, by our optimiser, in which a learned potential only chooses the next point. Each energy is then a single point with a search for lower electronic states, magnetic ones included. The values in HSE06-D3(BJ), rev-vdW-DF2, RPBE and ωB97M-V are such single points on r²SCAN+rVV10's structures, and not those methods' own minima or saddles. RPBE has no dispersion term, so can put a state that dispersion binds, as it does a large adsorbed molecule, far too high.", "search": "Paths were searched with the potential PET-MAD (PET-MAD-S 1.6, learned from r²SCAN without spin), with D3(BJ) added. From 2 choices of reacting atoms it relaxed 163 poses with the bonds half made, tried to climb from 14 of them to saddles, and drove the bonds from 16 other starts, and found 11 paths, repeats included. 5 of the lowest paths were then tried in DFT. The record gives one that runs downhill from the gas if there is one, and otherwise the lowest, preferring those without side reactions. Each saddle has a negative curvature in DFT, and was followed down on both sides. A lower path, or another reaction altogether, may exist. Any barrier between the gas and the path's start wasn't searched for in DFT. Beside those counts, a second search from 30 new starts, with another learned potential, offered DFT two further paths. The lowest product was also sought by a second search, from new starts.", "zero_point_terms": "They are harmonic, from the vibrations of 16 atoms at and around the reacting bonds, with all the others held.", "warnings": "The optimiser's points go through the program's interface for dynamics, which can warn of a trajectory's energy whenever the search jumps to an unrelated structure. A real change of electronic state at a given structure shows against its single point, and is then listed as a doubt."}, "known_errors": ["Where 17 saddles from the same search were set against experiments, mostly for small molecules on silicon and metals, r²SCAN+rVV10's energy from the gas was off by 0.38 eV on average (70% of their mean size), and too low in 16. Against seven measured activation energies of eliminations from silanes, halodisilanes and germanes in the gas, r²SCAN+rVV10 with zero-point terms was off by 0.18 eV on average (8%), and missed our mark on the changes between like reactions (0.28 eV off, or about 100% of their mean size). On those molecules ωB97M-V (7%) and CCSD(T) (5%) met our marks. The highest step of one atom's removal didn't predict the measured activation energies of eight whole etches of Si and SiO₂, and missed our mark. Three of those, all by halogens or their atoms, had a stage for which no path to a stable product was found, and the other five were off by 0.8 eV on average (about 80%).", "In a random 44 steps with a whole barrier, a harder search from another seed moved that by a mean 0.04 eV (3%), and lowered no highest saddle by over 0.05 eV, but in two it found only a barrier 0.3 or 0.5 eV (5 or 48%) higher. Of eight with a partial or stray path, it lowered one by 1.05 eV (75% of those barriers' mean). Of 11 with no barrier, it gave a saddle in one. ", "Energies are electronic ones, extrapolated to no smearing, with no zero-point, thermal or entropy terms and no spin–orbit coupling. They hold for this slab and coverage, and the slab's size wasn't varied for this case."], "doubts": ["The alloy is one random arrangement, with each layer half Ge and every dimer Si–Ge, whereas Ge gathers at a real face.", "Some of these results are doubtful; see the notes after them."], "reacting_bonds": {"mechanism_searched": "The reacting Ge atom gains F, and the Si atom from which it parts gains H. The proton goes by way of H₂O, which takes it and gives up one of its own.", "site_and_mechanism": "by a relay", "bonds_to_form": ["Ge50–F81", "O83–H82", "Si42–H84"], "bonds_to_break": ["F81–H82", "O83–H84", "Ge50–Si42"]}, "outcome": "Two saddles were found on the path.", "values": [{"quantity": "barrier", "definition": "The energy of saddle 1 less that of the adsorbed complex. It's the path's largest rise from a minimum to a later saddle. The path itself starts 0.09 eV above the latter, and no barrier between those two was calculated.", "eV": {"r²SCAN+rVV10": 1.73, "HSE06-D3(BJ)": 1.97, "rev-vdW-DF2": 1.63, "RPBE": 1.95, "ωB97M-V": 2.09}, "agreement": "The slab's 4 methods with dispersion span 0.46 eV, or 27% of r²SCAN+rVV10's value.", "zero_point_term_to_add_eV": {"r²SCAN+rVV10": -0.14}}, {"quantity": "saddle's energy from the gas", "definition": "The energy of saddle 1 less that of the reactants apart. It's negative where the saddle lies below the gas's level.", "eV": {"r²SCAN+rVV10": 0.68, "HSE06-D3(BJ)": 1.03, "rev-vdW-DF2": 0.67, "RPBE": 1.57, "ωB97M-V": 1.09}, "agreement": "The slab's 4 methods with dispersion agree on the sign, and span 0.42 eV, or 62% of r²SCAN+rVV10's value. RPBE, without dispersion, has the same sign as r²SCAN+rVV10.", "zero_point_term_to_add_eV": {"r²SCAN+rVV10": 0.04}}, {"quantity": "reverse barrier", "definition": "The energy of saddle 1 less that of the path's end. It's the largest such rise on the way back from the path's end.", "eV": {"r²SCAN+rVV10": 1.21, "HSE06-D3(BJ)": 1.27, "rev-vdW-DF2": 1.05, "RPBE": 1.3, "ωB97M-V": 1.59}, "agreement": "The slab's 4 methods with dispersion span 0.54 eV, or 45% of r²SCAN+rVV10's value.", "zero_point_term_to_add_eV": {"r²SCAN+rVV10": -0.04}}, {"quantity": "adsorption energy", "definition": "The energy of the adsorbed complex less that of the reactants apart. It's negative where the gas binds, before it reacts. Only places near the reacting sites were searched.", "eV": {"r²SCAN+rVV10": -1.06, "HSE06-D3(BJ)": -0.94, "rev-vdW-DF2": -0.96, "RPBE": -0.38, "ωB97M-V": -1.0}, "agreement": "The slab's 4 methods with dispersion agree on the sign, and span 0.12 eV, or 11% of r²SCAN+rVV10's value. RPBE, without dispersion, has the same sign as r²SCAN+rVV10.", "zero_point_term_to_add_eV": {"r²SCAN+rVV10": 0.17}}, {"quantity": "reaction energy", "definition": "The energy of the products apart less that of the reactants apart. It's negative where the step releases energy. The surface after was relaxed from this path's end, and may not be in its lowest form.", "eV": {"r²SCAN+rVV10": -0.15, "HSE06-D3(BJ)": 0.09, "rev-vdW-DF2": -0.06, "RPBE": 0.29, "ωB97M-V": -0.12}, "agreement": "The slab's 4 methods with dispersion disagree on the sign, and span 0.24 eV, or 160% of r²SCAN+rVV10's value. RPBE, without dispersion, has the opposite sign to r²SCAN+rVV10.", "zero_point_term_to_add_eV": {"r²SCAN+rVV10": 0.01}}, {"quantity": "reaction energy before anything leaves", "definition": "The energy of the path's end less that of the reactants apart.", "eV": {"r²SCAN+rVV10": -0.53, "HSE06-D3(BJ)": -0.24, "rev-vdW-DF2": -0.38, "RPBE": 0.27, "ωB97M-V": -0.5}, "agreement": "The slab's 4 methods with dispersion agree on the sign, and span 0.29 eV, or 55% of r²SCAN+rVV10's value. RPBE, without dispersion, has the opposite sign to r²SCAN+rVV10.", "zero_point_term_to_add_eV": {"r²SCAN+rVV10": 0.08}}, {"quantity": "desorption energy of what leaves", "definition": "The energy of the products apart less that of the path's end. It includes the surface's relaxation afterwards, and no barrier to it was searched for.", "eV": {"r²SCAN+rVV10": 0.38, "HSE06-D3(BJ)": 0.33, "rev-vdW-DF2": 0.32, "RPBE": 0.02, "ωB97M-V": 0.38}, "agreement": "The slab's 4 methods with dispersion agree on the sign, and span 0.06 eV, or 16% of r²SCAN+rVV10's value.", "zero_point_term_to_add_eV": {"r²SCAN+rVV10": -0.07}}], "rate_constants": {"about": "log₁₀ of rates in s⁻¹ over one saddle at one site, by harmonic transition-state theory. Each takes its method's energies, and r²SCAN+rVV10's quantum vibrations of the atoms that the zero-point terms cover, with those under 50 cm⁻¹ raised to that. The spread is that of the methods with dispersion. It isn't the whole error, since tunnelling, other paths, anharmonic motion and the other atoms' entropy are left out. None is given where a barrier is too low for the theory, or from a molecule that the method binds by under 3kT. They haven't been checked against measurements, and aren't rates of growth or etching.", "tables": [{"of": "From the adsorbed complex over saddle 1. The molecule can desorb instead, so this doesn't rank gases by how readily they react.", "rates": [{"celsius": 25, "log10_per_second": {"r²SCAN+rVV10": -15.3, "HSE06-D3(BJ)": -19.4, "rev-vdW-DF2": -13.6, "RPBE": -19.0, "ωB97M-V": -21.3}, "spread_in_decades": 7.7}, {"celsius": 250, "log10_per_second": {"r²SCAN+rVV10": -3.7, "HSE06-D3(BJ)": -6.0, "rev-vdW-DF2": -2.7, "RPBE": -5.8, "ωB97M-V": -7.1}, "spread_in_decades": 4.4}, {"celsius": 600, "log10_per_second": {"r²SCAN+rVV10": 2.5, "HSE06-D3(BJ)": 1.2, "rev-vdW-DF2": 3.1, "RPBE": null, "ωB97M-V": 0.5}, "spread_in_decades": 2.6}]}, {"of": "Backwards from the path's end over saddle 1. The molecule can desorb instead, so this doesn't rank gases by how readily they react.", "rates": [{"celsius": 25, "log10_per_second": {"r²SCAN+rVV10": -7.9, "HSE06-D3(BJ)": -9.0, "rev-vdW-DF2": -5.2, "RPBE": null, "ωB97M-V": -14.3}, "spread_in_decades": 9.1}, {"celsius": 250, "log10_per_second": {"r²SCAN+rVV10": 0.5, "HSE06-D3(BJ)": -0.1, "rev-vdW-DF2": 2.0, "RPBE": null, "ωB97M-V": -3.2}, "spread_in_decades": 5.2}, {"celsius": 600, "log10_per_second": {"r²SCAN+rVV10": 4.9, "HSE06-D3(BJ)": 4.5, "rev-vdW-DF2": 5.8, "RPBE": null, "ωB97M-V": 2.7}, "spread_in_decades": 3.1}]}]}, "notes": ["Where two minima follow each other on the path, the saddle between them wasn't located. They can differ in conformation or in bonding.", "A separate search over sites and conformers found no product of this equation alone that lies more than 0.05 eV below this path's."], "states": {"about": "All of these are r²SCAN+rVV10's, unless a key names another method. An atom's number is its place in the cell, and a bonded neighbour is any atom within about 1.3 times the sum of the covalent radii, which at a saddle can be a mere contact. Energies count from the surface before the step, with any arriving gas far away. An imaginary wavenumber is from DFT's curvature along a direction that the optimiser's model gave, so its size is a lower limit. Stiff vibrations are the harmonic ones above 1300 cm⁻¹, of the atoms around the reacting bonds alone. Bader's charges are left out where their basins were doubtful, and on a slab with covalent bonds between like atoms, where their signs can mislead. Löwdin's are on another scale, and are too positive by the electrons that their orbitals miss, as their mean shows. A slab's gap and edges are those of the whole thin slab at its k-points, surface states and underside included, so they aren't the material's own. Those points omit Γ, so they can overstate even the slab's gap, and serve only to compare states. Where a molecule has no bound empty level, its LUMO is a state of its box. The dipole is the whole cell's, and is positive where its positive end is on top.", "in_order": [{"state": "the surface before the step", "is": "a minimum", "lengths_Å": {"Ge50–Si42": 2.41}, "stiff_vibrations_per_cm": [2170, 2175], "bonded_neighbours_Å": {"Si42": "Si49 2.36, Si37 2.36, Si34 2.39, Ge50 2.41", "Ge50": "F80 1.76, Si47 2.40, Si42 2.41, Si53 2.45"}, "loewdin_charges_e": {"Si42": 0.01, "Ge50": 0.53, "mean of all atoms": 0.03}, "gap_eV": {"r²SCAN+rVV10": 1.66, "HSE06-D3(BJ)": 2.05}, "band_edges_from_the_vacuum_eV": {"r²SCAN+rVV10": {"highest_filled": -5.38, "lowest_empty": -3.72}, "HSE06-D3(BJ)": {"highest_filled": -5.6, "lowest_empty": -3.55}}, "dipole_e_Å": -0.21}, {"state": "the first arriving gas", "is": "a molecule of HF", "lengths_Å": {"F81–H82": 0.92}, "stiff_vibrations_per_cm": [4095], "bonded_neighbours_Å": {"F81": "H82 0.92", "H82": "F81 0.92"}, "loewdin_charges_e": {"F81": -0.46, "H82": 0.53, "mean of all atoms": 0.04}, "homo_lumo_gap_eV": {"r²SCAN+rVV10": 9.73, "HSE06-D3(BJ)": 10.74}}, {"state": "the second arriving gas", "is": "a molecule of H₂O", "lengths_Å": {"O83–H84": 0.96}, "stiff_vibrations_per_cm": [1643, 3811, 3912], "bonded_neighbours_Å": {"O83": "H84 0.96, H85 0.96", "H84": "O83 0.96"}, "loewdin_charges_e": {"O83": -0.73, "H84": 0.43, "mean of all atoms": 0.04}, "homo_lumo_gap_eV": {"r²SCAN+rVV10": 7.22, "HSE06-D3(BJ)": 7.97}}, {"state": "the adsorbed complex", "is": "a minimum off the path, the lowest that was found with the gas whole, which may lie at another site", "energy_eV": -1.06, "lengths_Å": {"O83–H82": 1.48, "F81–H82": 0.98, "O83–H84": 0.96, "H85–F80": 1.68, "F81–Si43": 2.96}, "stiff_vibrations_per_cm": [1645, 2161, 2165, 2863, 3513, 3851], "bonded_neighbours_Å": {"Si43": "Si51 2.34, Si35 2.36, Si34 2.39, Ge54 2.40", "F80": "Ge50 1.81", "F81": "H82 0.98", "H82": "F81 0.98", "O83": "H84 0.96, H85 0.98", "H84": "O83 0.96", "H85": "O83 0.98"}, "loewdin_charges_e": {"Si43": 0.09, "F80": -0.49, "F81": -0.5, "H82": 0.45, "O83": -0.66, "H84": 0.44, "H85": 0.43, "mean of all atoms": 0.03}, "gap_eV": {"r²SCAN+rVV10": 1.64, "HSE06-D3(BJ)": 2.04}, "dipole_e_Å": 0.13}, {"state": "the path's start", "is": "a minimum", "energy_eV": -0.96, "lengths_Å": {"Ge50–F81": 2.84, "O83–H82": 1.47, "Si42–H84": 3.77, "F81–H82": 0.99, "O83–H84": 0.96, "Ge50–Si42": 2.41}}, {"state": "saddle 1", "is": "a saddle", "energy_eV": 0.68, "lengths_Å": {"Ge50–F81": 3.38, "O83–H82": 0.99, "Si42–H84": 1.73, "F81–H82": 1.6, "O83–H84": 1.54, "Ge50–Si42": 2.67}, "angles_deg": {"H82–F81–Ge50": 71, "Si42–Ge50–F81": 74, "F81–H82–O83": 157, "H84–O83–H82": 91, "O83–H84–Si42": 143, "Ge50–Si42–H84": 49}, "imaginary_wavenumber_per_cm": 767, "stiff_vibrations_per_cm": [1655, 2175, 2200, 3365, 3723], "bonded_neighbours_Å": {"Si42": "H84 1.73, Si49 2.37, Si37 2.40, Si34 2.40, Ge50 2.67", "Ge50": "F80 1.79, Si47 2.40, Si53 2.44, Si42 2.67", "F81": "Si51 1.75", "H82": "O83 0.99", "O83": "H85 0.97, H82 0.99", "H84": "Si42 1.73"}, "loewdin_charges_e": {"Si42": 0.07, "Ge50": 0.58, "F81": -0.53, "H82": 0.41, "O83": -0.62, "H84": 0.15, "mean of all atoms": 0.03}, "gap_eV": {"r²SCAN+rVV10": 1.43, "HSE06-D3(BJ)": 1.83}, "dipole_e_Å": -0.1, "other_bonds_since_the_reactants": "Si51–F81 formed"}, {"state": "intermediate 1", "is": "a minimum", "energy_eV": 0.24, "lengths_Å": {"Ge50–F81": 3.08, "O83–H82": 0.97, "Si42–H84": 1.59, "F81–H82": 2.14, "O83–H84": 3.07, "Ge50–Si42": 3.15}, "other_bonds_since_the_reactants": "Ge50–H84 and Si51–F81 formed, and Si51–Ge56 parted"}, {"state": "intermediate 2", "is": "a minimum", "energy_eV": -0.54, "lengths_Å": {"Ge50–F81": 3.85, "O83–H82": 1.52, "Si42–H84": 1.49, "F81–H82": 0.97, "O83–H84": 2.39, "Ge50–Si42": 3.51}, "other_bonds_since_the_reactants": "Ge50–O83 formed"}, {"state": "saddle 2", "is": "a saddle", "energy_eV": 0.27, "lengths_Å": {"Ge50–F81": 2.21, "O83–H82": 1.1, "Si42–H84": 1.5, "F81–H82": 1.27, "O83–H84": 2.51, "Ge50–Si42": 3.45}, "angles_deg": {"H82–F81–Ge50": 70, "Si42–Ge50–F81": 81, "F81–H82–O83": 144, "H84–O83–H82": 74, "O83–H84–Si42": 121, "Ge50–Si42–H84": 17}, "imaginary_wavenumber_per_cm": 355, "stiff_vibrations_per_cm": [1489, 1918, 2090, 2155, 2184, 3770], "bonded_neighbours_Å": {"Si42": "H84 1.50, Si49 2.35, Si37 2.35, Si34 2.36", "Ge50": "F80 1.78, F81 2.21, O83 2.02, Si47 2.43, Si53 2.47", "F81": "Ge50 2.21", "H82": "O83 1.10", "O83": "H85 0.97, H82 1.10, Ge50 2.02", "H84": "Si42 1.50"}, "loewdin_charges_e": {"Si42": 0.17, "Ge50": 0.93, "F81": -0.56, "H82": 0.42, "O83": -0.64, "H84": -0.09, "mean of all atoms": 0.03}, "gap_eV": {"r²SCAN+rVV10": 1.68, "HSE06-D3(BJ)": 2.09}, "dipole_e_Å": -0.05}, {"state": "the path's end", "is": "a minimum", "energy_eV": -0.53, "lengths_Å": {"Ge50–F81": 1.77, "O83–H82": 0.97, "Si42–H84": 1.49, "F81–H82": 1.86, "O83–H84": 3.87, "Ge50–Si42": 3.57}, "stiff_vibrations_per_cm": [1640, 2163, 2183, 2191, 3694, 3864], "bonded_neighbours_Å": {"Si42": "H84 1.49, Si37 2.35, Si49 2.36, Si34 2.36", "Ge50": "F81 1.77, F80 1.77, Si53 2.43, Si47 2.43", "F81": "Ge50 1.77", "H82": "O83 0.97", "O83": "H85 0.96, H82 0.97", "H84": "Si42 1.49"}, "loewdin_charges_e": {"Si42": 0.15, "Ge50": 0.96, "F81": -0.48, "H82": 0.41, "O83": -0.73, "H84": -0.09, "mean of all atoms": 0.03}, "gap_eV": {"r²SCAN+rVV10": 1.76, "HSE06-D3(BJ)": 2.17}, "dipole_e_Å": -0.14}, {"state": "the surface after the step", "is": "a minimum", "lengths_Å": {"Ge50–F81": 1.74, "Si42–H84": 1.49, "Ge50–Si42": 3.57}, "stiff_vibrations_per_cm": [2174, 2177, 2185], "bonded_neighbours_Å": {"Si42": "H84 1.49, Si37 2.35, Si49 2.35, Si34 2.36", "Ge50": "F81 1.74, F80 1.77, Si53 2.43, Si47 2.45", "F81": "Ge50 1.74", "H84": "Si42 1.49"}, "loewdin_charges_e": {"Si42": 0.15, "Ge50": 1.0, "F81": -0.48, "H84": -0.08, "mean of all atoms": 0.03}, "gap_eV": {"r²SCAN+rVV10": 1.76, "HSE06-D3(BJ)": 2.17}, "band_edges_from_the_vacuum_eV": {"r²SCAN+rVV10": {"highest_filled": -5.63, "lowest_empty": -3.87}, "HSE06-D3(BJ)": {"highest_filled": -5.87, "lowest_empty": -3.7}}, "dipole_e_Å": -0.37}, {"state": "the leaving gas", "is": "a molecule of H₂O", "lengths_Å": {"O83–H82": 0.96}, "stiff_vibrations_per_cm": [1642, 3813, 3914], "bonded_neighbours_Å": {"H82": "O83 0.96", "O83": "H85 0.96, H82 0.96"}, "loewdin_charges_e": {"H82": 0.43, "O83": -0.73, "mean of all atoms": 0.04}, "homo_lumo_gap_eV": {"r²SCAN+rVV10": 7.22, "HSE06-D3(BJ)": 7.97}}]}, "structures": {"about": "Positions in Å of the reacting groups and the atoms that hold them, with the vacuum along +z. The minima and saddles are r²SCAN+rVV10's. The slab is periodic in its plane, so two bonded atoms may be printed a cell apart.", "the path's start": "Si34 5.54 8.32 12.66; Si37 8.29 5.53 12.36; Si42 6.99 6.83 13.85; Si47 9.79 9.63 13.94; Si49 6.07 5.06 15.10; Ge50 8.89 7.69 15.05; Si51 4.95 11.57 15.14; Si53 10.61 5.97 15.10; F80 8.55 7.88 16.81; F81 6.89 9.67 15.49; H82 6.48 9.20 16.26; O83 6.05 8.39 17.41; H84 5.43 7.68 17.17; H85 6.92 7.96 17.49", "saddle 1": "Si34 5.49 8.32 12.65; Si37 8.32 5.56 12.41; Si42 6.87 6.77 13.87; Si47 9.79 9.67 13.84; Si49 5.99 4.95 15.11; Ge50 9.04 7.76 15.07; Si51 5.31 11.22 15.25; Si53 10.64 5.93 15.10; F80 8.92 8.18 16.81; F81 6.62 10.09 15.50; H82 6.32 8.83 16.44; O83 6.32 7.89 16.72; H84 7.07 7.46 15.45; H85 7.06 7.84 17.34", "saddle 2": "Si34 5.47 8.31 12.58; Si37 8.29 5.55 12.36; Si42 6.85 6.78 13.74; Si47 9.86 9.67 13.95; Si49 6.03 5.07 15.12; Ge50 9.42 8.02 15.68; Si51 5.00 11.52 15.13; Si53 10.67 5.94 15.20; F80 10.43 8.54 17.05; F81 7.84 9.44 16.27; H82 7.70 8.35 16.91; O83 8.07 7.31 17.01; H84 7.73 7.69 14.55; H85 8.55 7.25 17.85", "the path's end": "Si34 5.47 8.30 12.57; Si37 8.29 5.55 12.36; Si42 6.86 6.80 13.75; Si47 9.87 9.68 13.99; Si49 6.05 5.08 15.14; Ge50 9.59 7.99 15.72; Si51 5.00 11.53 15.10; Si53 10.71 5.89 15.22; F80 10.74 8.51 16.96; F81 8.18 8.06 16.78; H82 8.17 6.39 17.61; O83 8.39 5.45 17.57; H84 7.75 7.72 14.51; H85 8.99 5.30 18.31"}, "notes_on_the_results": {"doubts": ["By intermediate 1, Si51–Ge56 parted too. The equation doesn't show that, and the energies include it."]}, "run_times": ["r²SCAN+rVV10 relaxation, with the learned potential PET-MAD choosing the steps, 12 runs (80 to 85 atoms): 34 to 254 s each on 16 vCPUs (AMD EPYC, AMD EPYC 9755, Intel Xeon, Intel Xeon 6975P-C).", "r²SCAN+rVV10 single point, with a search for lower electronic states, 18 runs (80 to 85 atoms): 71 to 278 s each on 16 vCPUs (AMD EPYC, AMD EPYC 9755, Intel Xeon, Intel Xeon 6975P-C, Intel Xeon Platinum 8488C).", "search for the step's paths with the learned potential PET-MAD and D3(BJ) (85 atoms): 1,951 s on 16 vCPUs (AMD EPYC).", "starts for a second search with the learned potential PET-MAD and D3(BJ) (85 atoms): 157 s on 8 vCPUs (AMD EPYC).", "searches for saddles and their ends with a learned potential, and not DFT (85 atoms): 35 s on one shared H100.", "single points on a second search's paths with the learned potential PET-MAD and D3(BJ) (85 atoms): 46 s on 4 vCPUs (Intel Xeon).", "r²SCAN+rVV10 relaxation of a molecule in the DFT code, with the learned potential PET-MAD choosing the steps, 3 runs (2 to 3 atoms): 11 to 23 s each on 8 vCPUs (AMD EPYC, AMD EPYC 9755).", "r²SCAN+rVV10 single point of a molecule in the DFT code, with a search for lower electronic states, 3 runs (2 to 3 atoms): 12 to 28 s each on 8 vCPUs (AMD EPYC, AMD EPYC 9755).", "r²SCAN+rVV10 search for saddles and their ends in the DFT code, with the learned potential PET-MAD choosing the steps (85 atoms): 1,600 s on 16 vCPUs (AMD EPYC).", "search for the lowest product with the learned potential PET-MAD and D3(BJ), 2 runs (82 to 85 atoms): 137 to 162 s each on 16 vCPUs (AMD EPYC, Intel Xeon).", "first guesses at the step's saddles with the learned potential PET-MAD and D3(BJ) (82 atoms): 164 s on 16 vCPUs (Intel Xeon).", "relaxations with a learned potential, and not DFT (82 atoms): 19 s on one shared H100.", "checks of the proposed structures with the learned potential PET-MAD and D3(BJ) (82 atoms): 15 s on 8 vCPUs (AMD EPYC).", "rev-vdW-DF2 single point of a molecule in the DFT code, with a search for lower electronic states, 3 runs (2 to 3 atoms): 9 to 29 s each on 8 vCPUs (AMD EPYC, Intel Xeon).", "RPBE single point of a molecule in the DFT code, with a search for lower electronic states, 3 runs (2 to 3 atoms): 6 to 15 s each on 8 vCPUs (AMD EPYC, Intel Xeon).", "HSE06-D3(BJ) single point of a molecule in the DFT code, with a search for lower electronic states, 3 runs (2 to 3 atoms): 12 to 28 s each on 8 vCPUs (AMD EPYC, Intel Xeon).", "ωB97M-V single point of a molecule in the DFT code, with a search for lower electronic states, 3 runs (2 to 3 atoms): 30 to 70 s each on 8 vCPUs (AMD EPYC, Intel Xeon).", "rev-vdW-DF2 single point, with a search for lower electronic states (80 atoms): 57 s on 16 vCPUs (AMD EPYC).", "RPBE single point, with a search for lower electronic states (80 atoms): 74 s on 16 vCPUs (AMD EPYC).", "HSE06-D3(BJ) single point, with a search for lower electronic states (80 atoms): 18 s on one H200.", "ωB97M-V single point, with a search for lower electronic states (80 atoms): 56 s on one H200.", "rev-vdW-DF2 single points on 5 structures in the DFT code, with a search for lower electronic states (85 atoms): 417 s on 16 vCPUs (Intel Xeon).", "RPBE single points on 5 structures in the DFT code, with a search for lower electronic states (85 atoms): 347 s on 16 vCPUs (AMD EPYC).", "HSE06-D3(BJ) single points on 5 structures in the DFT code, with a search for lower electronic states (85 atoms): 4,868 s on 16 vCPUs (Intel Xeon).", "ωB97M-V single points on 5 structures in the DFT code, with a search for lower electronic states (85 atoms): 11,735 s on 16 vCPUs (AMD EPYC).", "r²SCAN+rVV10 force constants by finite differences in the DFT code, 6 runs (80 to 85 atoms): 1,377 to 2,604 s each on 16 vCPUs (AMD EPYC 9755).", "r²SCAN+rVV10 force constants by finite differences in the DFT code, 3 runs (2 to 3 atoms): 25 to 95 s each on 8 vCPUs (AMD EPYC, Intel Xeon)."]}